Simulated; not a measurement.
{"formula": "CoPdSe4", "space_group": "P2_1/c", "property": "orbital make-up of the electronic states", "method": {"name": "r²SCAN, with Löwdin's projections of the states", "program": "our DFT code", "known_error": "In our tests on 61 crystals, our DFT code and VASP agreed within 0.05 eV on a centre and 1 point on a share nine times in ten, but another choice of orbitals often changes a share by 10 to 60% of itself, and typically moves a centre by 0.1 eV, or by 0.3 for an early metal's d and 0.7 for a metal's p."}, "notes": ["Our DFT code projects the states on free atoms' orbitals, made orthogonal by Löwdin's method, and our own script averages over energy, so counts and shares are approximate.", "A shell's centre is the mean energy of the middle 80% of its filled states, over all its element's atoms, and its marks are the means around their 10% and 90% points. Its count includes its share of the bonds, so a formally empty shell has one too.", "Energies are from the Fermi level, and states are counted down to −12 eV, or −17 for Se 4p. A shell may have gaps between its marks, so its centre is a mean and needn't be a level. Weight in a distant band can pull a mark far out, and the centre too.", "Densities of states are of both spins, and are converged to about 5%, except beside narrow peaks and in dips. Those at the Fermi level are averaged over about 0.1 eV, so beside a steep edge they take in its tail.", "The rest of the states lies in shells that aren't named, such as most elements' outer s, or in no orbital, as between the atoms. Most metals' empty p shells aren't projected on, so their neighbours' counts and shares take in part of that weight.", "These states are calculated without spin–orbit coupling, which would split Se 4p.", "The remaining notes are on the crystal's structure and ground state.", "Without a U, r²SCAN can turn an insulating sulfide or selenide with moments into a metal, as r²SCAN did GaV₄S₈ in our tests, though most such metals had no gap in HSE06 either.", "r²SCAN can give a metal moments that are too large, or that the real one lacks, and can choose the wrong order."], "caution": "The crystal's structure or ground state is in some doubt; see the notes after the results.", "values": {"filled_shells": {"Co 3d": {"electrons_per_atom": 7.7, "centre_eV": -2.05, "lower_mark_eV": -4.3, "upper_mark_eV": -0.9}, "Pd 4d": {"electrons_per_atom": 9.0, "centre_eV": -3.6, "lower_mark_eV": -5.6, "upper_mark_eV": -1.8}, "Se 4p": {"electrons_per_atom": 4.3, "centre_eV": -4.46, "lower_mark_eV": -7.1, "upper_mark_eV": -1.6}}, "states_at_the_fermi_level_per_eV_per_atom": 0.46, "mean_states_per_eV_per_atom_in_ranges_from_the_fermi_level": {"−1.5 to 0 eV": 0.64, "−0.3 to 0 eV": 0.37, "0 to 0.3 eV": 0.61, "0 to 1.5 eV": 0.48}, "shares_at_the_fermi_level_percent": {"Se 4p": 53, "Pd 4d": 25, "Co 3d": 16, "the rest": 7}, "states_at_the_fermi_level_per_eV_per_atom_of_its_element": {"Co 3d": 0.45, "Pd 4d": 0.68, "Se 4p": 0.36}}, "structure": {"cell": {"a": 6.012, "b": 6.114, "c": 6.131, "beta": 89.84}, "sites": [["Co", "2a", 0, 0, 0], ["Pd", "2d", 0.5, 0, 0.5], ["Se", "4e", 0.106, 0.1191, 0.6178], ["Se", "4e", 0.3757, 0.6088, 0.6075]], "relaxed_in": "r²SCAN", "starting_structure": "a calculated one, made by putting other elements into a structure from the Materials Project or the Crystallography Open Database and relaxing it with the learned potential PET-OMat"}, "ground_state": {"method": "r²SCAN", "program": "our DFT code", "energy_above_hull_meV_per_atom": 45, "magnetic_order": "ferromagnetic", "kind_of_order_is_decided_in_this_method": false}, "notes_on_the_results": {"notes": ["Within 1.5 eV of the Fermi level the density of states, per eV and atom and averaged over about 0.1 eV, is highest (1.03) at −1.35 eV. It stays above half of that from −1.53 to −0.83 eV, which reaches beyond those 1.5 eV. Within 1.5 eV of the Fermi level it is lowest (0.20) at +0.95 eV.", "The remaining notes are on the crystal's structure and ground state.", "The magnetic order is undecided, since the lowest states are too close to rank with confidence."]}, "run_times": {"this_property": ["Our DFT code, r²SCAN single point with density of states (12 atoms, 6×6×6 k-mesh, 11×11×11 k-mesh for the density of states, spin-polarised): 3.6 min on 16 vCPUs (Intel Xeon)."]}}